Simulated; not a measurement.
{"formula": "Ba3MnSb2O9", "space_group": "C2/c", "property": "dielectric response", "method": {"name": "r²SCAN+U (U = 1.7 eV on Mn) finite displacements for the vibrations and the Born charges, by forces and Berry phases, and HSE06 perturbation theory for the electronic permittivity, at 0 K, in its magnetic order", "program": "dft", "known_error": "In our tests of this method on magnetic insulators in which HSE06 gave a value, most of them with a U, the electronic permittivity was typically 5% from the measured one (12 crystals, whose mean errors reached 10%), and the static one typically 7% (15, many measured at room temperature, whose mean errors reached 21%)."}, "notes": ["The indices and the reflectance, at normal incidence, hold well below the gap and above the vibrations, and the polarisability is by Clausius and Mossotti's relation. A single permittivity is a mean over directions, and the single index and the reflectance follow from the mean electronic permittivity. The principal indices are listed lowest first, and the birefringence is their spread.", "Tensors have x along a and y in the plane of a and b, and a Born tensor is that of the atom at its site's listed position, with a row for each direction of the field. An element's sites are numbered in the structure's order.", "The listed frequencies are harmonic, at Γ and transverse, with each degenerate set given once. Stability away from Γ wasn't calculated.", "The values leave out spin–orbit coupling.", "The remaining notes are on the crystal's structure and ground state.", "In our tests on oxides of divalent Mn or Ni, the gap in r²SCAN with a U was mostly too narrow, by up to 1.8 eV.", "r²SCAN+U can choose the wrong magnetic order, or give one to a crystal that really has none."], "caution": "Some of these results are doubtful; see the notes after them.", "structure": {"cell": {"a": 5.917, "b": 10.242, "c": 14.63, "beta": 90.76}, "sites": [["Ba", "4e", 0, 0.0014, 0.25], ["Ba", "8f", 0.0052, 0.333, 0.5889], ["Mn", "4a", 0, 0, 0], ["Sb", "8f", 0.0087, 0.3337, 0.1526], ["O", "4e", 0, 0.4813, 0.25], ["O", "8f", 0.0188, 0.171, 0.0858], ["O", "8f", 0.2245, 0.4144, 0.4219], ["O", "8f", 0.2209, 0.2602, 0.2555], ["O", "8f", 0.2382, 0.0855, 0.9076]], "relaxed_in": "r²SCAN+U (U = 1.7 eV on Mn)", "starting_structure": "a calculated one from the Materials Project"}, "values": {"static_permittivity": 19.8, "electronic_permittivity": 3.81, "ionic_permittivity": 16.0, "refractive_index": 1.95, "principal_refractive_indices": [1.94, 1.941, 1.976], "birefringence": 0.036, "reflectance_below_the_gap": 0.104, "electronic_polarisability_Å3_per_formula_unit": 25.6, "static_permittivity_tensor": [[18.3, 0, -0.9], [0, 18.4, 0], [-0.9, 0, 22.7]], "electronic_permittivity_tensor": [[3.76, 0, 0.01], [0, 3.77, 0], [0.01, 0, 3.9]], "born_charges_e": [{"site": "Ba1", "mean": 2.72, "tensor": [[2.78, 0, 0.15], [0, 2.79, 0], [0.09, 0, 2.6]]}, {"site": "Ba2", "mean": 2.8, "tensor": [[2.85, 0.01, 0], [0.01, 2.84, 0], [-0.02, -0.02, 2.7]]}, {"site": "Mn", "mean": 2.74, "tensor": [[2.77, 0.01, -0.03], [0.01, 2.77, -0.01], [0.02, 0, 2.69]]}, {"site": "Sb", "mean": 4.18, "tensor": [[3.83, 0, -0.03], [0.01, 3.84, -0.02], [-0.03, 0, 4.87]]}, {"site": "O1", "mean": -2.16, "tensor": [[-1.77, 0, 0.08], [0, -2.07, 0], [0.06, 0, -2.64]]}, {"site": "O2", "mean": -2.15, "tensor": [[-1.87, 0.02, 0.01], [0.03, -2.52, -0.4], [0.02, -0.35, -2.07]]}, {"site": "O3", "mean": -2.15, "tensor": [[-2.31, -0.28, -0.38], [-0.28, -2.03, -0.23], [-0.32, -0.19, -2.12]]}, {"site": "O4", "mean": -2.16, "tensor": [[-1.98, 0.13, -0.02], [0.12, -1.84, 0.05], [-0.03, 0.05, -2.65]]}, {"site": "O5", "mean": -2.17, "tensor": [[-2.41, -0.3, 0.31], [-0.32, -2.04, 0.18], [0.28, 0.14, -2.06]]}], "infrared_active_frequencies_cm-1": [48, 49, 80, 88, 92, 97, 99, 105, 109, 110, 115, 120, 160, 181, 186, 188, 201, 201, 209, 212, 220, 229, 235, 236, 269, 275, 279, 283, 294, 299, 383, 384, 401, 413, 418, 481, 482, 501, 603, 651, 651, 652, 652, 691, 722], "permittivity_that_each_adds": [0.04, 0.02, 0.24, 3.55, 0.0, 0.63, 0.83, 0.74, 0.25, 1.16, 1.54, 1.54, 0.0, 0.08, 0.0, 0.11, 0.02, 0.0, 0.75, 0.66, 0.73, 0.0, 0.0, 0.0, 0.01, 0.0, 0.2, 0.23, 1.12, 0.0, 0.33, 0.33, 0.0, 0.0, 0.0, 0.07, 0.09, 0.28, 0.0, 0.19, 0.18, 0.0, 0.0, 0.05, 0.0], "other_optical_frequencies_cm-1": [29, 35, 47, 52, 60, 76, 86, 88, 96, 98, 104, 106, 109, 119, 119, 141, 160, 169, 205, 207, 224, 277, 302, 305, 312, 313, 365, 381, 384, 388, 412, 417, 481, 483, 576, 602, 625, 625, 626, 627, 726, 730], "highest_polar_longitudinal_frequency_cm-1": 722}, "ground_state": {"method": "r²SCAN+U", "program": "dft", "energy_above_hull_meV_per_atom": 0, "magnetic_order": "antiferromagnetic"}, "notes_on_the_results": {"notes": ["Perturbation theory here doesn't take r²SCAN with spin, so the electronic permittivity is HSE06's, on the same structure. The field's k-mesh was a little too coarse. So HSE06's response is corrected by half of the change that PBEsol+U shows from that mesh to a converged one, since HSE06's electronic permittivity changed by about that share in our tests. Uncorrected, the mean electronic permittivity is 3.79.", "Of the 16.0 that the ions add to the mean permittivity, 3.55 comes from the vibration at 88 cm⁻¹ (kinetic energy 59% Ba, 21% Sb and 18% O), 1.54 from that at 120 cm⁻¹ (61% Ba, 19% Sb and 16% O) and 1.54 from that at 115 cm⁻¹ (55% Ba, 21% O and 18% Sb). The lowest vibration that adds 0.1 or more is at 80 cm⁻¹ (91% Ba), and adds 0.24. The polar vibrations' mean frequency, weighted by what each adds and taken over inverse squares, is 118 cm⁻¹.", "The lowest optical vibration's kinetic energy is 71% O, 16% Sb and 13% Ba, and the highest one's 94% O.", "The structure's symmetry forbids piezoelectricity.", "For comparison, the crystal was relaxed again and calculated wholly in PBEsol, with a U of 3.9 eV on Mn. Its volume there is 1.1% smaller. Its gap on the k-mesh is then 1.98 eV. That gives a mean electronic permittivity of 4.41 and a static one of 21.5, with the lowest vibration at 20 cm⁻¹. That relaxation, and any run in PBEsol with phonons or Berry phases, count in this record's times, but not in its values.", "The remaining notes are on the crystal's structure and ground state.", "A non-collinear magnetic order, of which none was calculated, is likely to be lower."]}, "run_times": {"this_property": ["r²SCAN+U finite-difference Γ-point phonons with their ground state (60 atoms, 24 k-points, spin-polarised): 4.4 h on 16 vCPUs (AMD EPYC).", "r²SCAN+U single point with Berry-phase polarisation, 46 runs (60 atoms, 30 k-points, spin-polarised): 9.0 to 25 min each on 16 vCPUs (AMD EPYC), summing to 11 h.", "HSE06 single point (60 atoms, 6 k-points, spin-polarised): 2.0 min on 16 vCPUs (AMD EPYC).", "HSE06 DFPT permittivity and Born charges with their ground state (60 atoms, 6 k-points, spin-polarised): 2.0 h on 32 vCPUs (AMD EPYC).", "PBEsol+U single point, 3 runs (60 atoms, spin-polarised): from 23 s (12 k-points) to 54 s (48 k-points) on 16 vCPUs (AMD EPYC), summing to 2.1 min.", "PBEsol+U single point with band energies, 4 runs (60 atoms, 48 k-points, spin-polarised): from 47 s (bands at 5 k-points) to 2.9 min (bands at 46 k-points) on 16 vCPUs (AMD EPYC), summing to 6.5 min.", "PBEsol+U DFPT permittivity and Born charges with their ground state (60 atoms, 6 k-points, spin-polarised): 15 min on 16 vCPUs (AMD EPYC).", "PBEsol+U DFPT permittivity and Born charges with their ground state (60 atoms, 24 k-points, 64-point k-mesh for the field's response in a reduced basis, spin-polarised): 23 min on 32 vCPUs (AMD EPYC).", "PBEsol+U relaxation (60 atoms, 12 k-points, spin-polarised, 8 steps): 39 s on 16 vCPUs (AMD EPYC).", "PBEsol+U DFPT Γ-point phonons, permittivity and Born charges with their ground state (60 atoms, 24 k-points, 64-point k-mesh for the field's response in a reduced basis, spin-polarised): 4.5 h on 32 vCPUs (AMD EPYC).", "Together these used 481 vCPU-hours."]}}